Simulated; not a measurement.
{"material": "amorphous Hf₀.₉Zn₀.₁O₁.₆₃N₀.₁₈ on GaN", "family": "amorphous insulators on GaN and silicon carbide", "design": {"channel": "GaN", "host": "Hf", "guest": "Zn", "share": 0.1, "nitrogen": 0.1}, "what": "one periodic stack of amorphous Hf₀.₉Zn₀.₁O₁.₆₃N₀.₁₈ and GaN(0001), with two interfaces", "formula": "Ga120Hf35Zn4H18N128O71", "method": "Quenched from the melt with the learned potential PET-MAD, and partly relaxed in r²SCAN with the channel's inner planes held. The barriers use this stack's line-up, HSE06 edges for the channel, and dielectric-dependent PBE0 edges for the vibrating glass. The channel is two mirrored halves, whose backs are capped with hydrogen and face each other across a gap.", "check_against_measurements": {"summary": "Barriers for holes were compared with 18 photoemission values from three groups, mostly of simple oxides on GaN. A change of insulator within one group's values was 0.63 eV off, against 1.03 eV for predicting no change, but among the metal oxides alone it was hardly better than predicting no change. Barriers for electrons failed the same check (1.6 eV off, no better than no change), and oxynitrides, the interface's own dipole and the other properties are unchecked.", "properties": {"barrier for holes": {"bar": "missed, with an error in a change of 0.63 eV, where 0.5 was allowed and predicting no change gives 1.03", "least_change_taken_as_resolved": "0.65 eV"}}, "failed": {"barrier for electrons": "an error in a change of 1.63 eV, against a bar of 0.50 and 1.60 for predicting no change"}}, "known_limit": "Against 12 measured cases on GaN and SiC, ten of this method's conduction edges were within about 0.8 eV, as often high as low. MgO's was about 3 eV too low, and that of an oxide of Al and Ti 1.5 eV too high. So a change in the barrier for electrons between insulators was no better than predicting none.", "caveats": ["By our own rule, a cell is partly crystallised if its cations' strongest Bragg peak is over half a perfect crystal's. Glassy ones have 0.15 to 0.4 of it, and some lie between.", "The hybrid's gaps of these glasses can miss those of real films by about 2 eV either way. Silica's is 9.9 eV against a measured 8.9 (Afanas'ev and Stesmans, 2000), and MgO's barriers on GaN are 2.3 eV for holes and 0.1 for electrons, against a measured 1.2 and 2.8 (Supardan and colleagues, 2019)."], "against_photoemission": "This very pair wasn't compared. In the check's HfO₂ on GaN, the barrier for holes is 0.31 eV above the median of 2 series of measurements (whose values span 1.3 eV). Nitrogen moves the valence edge, and this design may miss by another amount.", "quench_ps": 13.8, "partly_crystallised": false, "strongest_bragg_peak_of_the_cations": 0.285, "barriers_ev": {"electrons": 1.476, "holes": 0.489}, "r2scan_gap_at_one_k_point_ev": 2.109, "largest_force_left_ev_angstrom": 0.216, "structure_from_learned_potential": {"lattice_angstrom": [[9.567, 5.524, 0.0], [-9.567, 5.524, 0.0], [0.0, 0.0, 44.477]], "sites_fractional": [["Ga", 0.9981, 0.4977, 0.6306], ["Ga", 0.1688, 0.8318, 0.6319], ["Ga", 0.9983, 0.9957, 0.6315], ["Ga", 0.1677, 0.3329, 0.6291], ["Ga", 0.3343, 0.6664, 0.6302], ["Ga", 0.3325, 0.1654, 0.6301], ["Ga", 0.5028, 0.4965, 0.6318], ["Ga", 0.6671, 0.8321, 0.6298], ["Ga", 0.5001, 0.9991, 0.6302], ["Ga", 0.6661, 0.3326, 0.6301], ["Ga", 0.8306, 0.6632, 0.6305], ["Ga", 0.8336, 0.1647, 0.6295], ["N", 0.1669, 0.6653, 0.617], ["N", 0.3319, 0.9982, 0.6165], ["N", 0.1638, 0.1632, 0.6168], ["N", 0.336, 0.4996, 0.6168], ["N", 0.5011, 0.8332, 0.616], ["N", 0.4991, 0.3314, 0.6156], ["N", 0.6657, 0.6651, 0.6163], ["N", 0.8336, 0.9977, 0.6163], ["N", 0.6672, 0.1657, 0.6166], ["N", 0.8327, 0.4984, 0.6161], ["N", 0.0009, 0.83, 0.6171], ["N", 0.0005, 0.3313, 0.6157], ["Ga", 0.1665, 0.6666, 0.5727], ["Ga", 0.3327, 0.9994, 0.5725], ["Ga", 0.1662, 0.1657, 0.5725], ["Ga", 0.3343, 0.5003, 0.5725], ["Ga", 0.5003, 0.8335, 0.5722], ["Ga", 0.4999, 0.3334, 0.5722], ["Ga", 0.6665, 0.6663, 0.5724], ["Ga", 0.8336, 0.9996, 0.5723], ["Ga", 0.6666, 0.1668, 0.5724], ["Ga", 0.8333, 0.4999, 0.5723], ["Ga", 0.0004, 0.8328, 0.5729], ["Ga", 0.0001, 0.3331, 0.572], ["N", 0.0, 0.5, 0.558], ["N", 0.1667, 0.8333, 0.558], ["N", 0.0, 0.0, 0.558], ["N", 0.1667, 0.3333, 0.558], ["N", 0.3333, 0.6667, 0.558], ["N", 0.3333, 0.1667, 0.558], ["N", 0.5, 0.5, 0.558], ["N", 0.6667, 0.8333, 0.558], ["N", 0.5, 0.0, 0.558], ["N", 0.6667, 0.3333, 0.558], ["N", 0.8333, 0.6667, 0.558], ["N", 0.8333, 0.1667, 0.558], ["Ga", 0.0, 0.5, 0.514], ["Ga", 0.1667, 0.8333, 0.514], ["Ga", 0.0, 0.0, 0.514], ["Ga", 0.1667, 0.3333, 0.514], ["Ga", 0.3333, 0.6667, 0.514], ["Ga", 0.3333, 0.1667, 0.514], ["Ga", 0.5, 0.5, 0.514], ["Ga", 0.6667, 0.8333, 0.514], ["Ga", 0.5, 0.0, 0.514], ["Ga", 0.6667, 0.3333, 0.514], ["Ga", 0.8333, 0.6667, 0.514], ["Ga", 0.8333, 0.1667, 0.514], ["N", 0.1667, 0.6667, 0.4997], ["N", 0.3333, 1.0, 0.4997], ["N", 0.1667, 0.1667, 0.4997], ["N", 0.3333, 0.5, 0.4997], ["N", 0.5, 0.8333, 0.4997], ["N", 0.5, 0.3333, 0.4997], ["N", 0.6667, 0.6667, 0.4997], ["N", 0.8333, 1.0, 0.4997], ["N", 0.6667, 0.1667, 0.4997], ["N", 0.8333, 0.5, 0.4997], ["N", 0.0, 0.8333, 0.4997], ["N", 1.0, 0.3333, 0.4997], ["Ga", 0.1667, 0.6667, 0.4557], ["Ga", 0.3333, 1.0, 0.4557], ["Ga", 0.1667, 0.1667, 0.4557], ["Ga", 0.3333, 0.5, 0.4557], ["Ga", 0.5, 0.8333, 0.4557], ["Ga", 0.5, 0.3333, 0.4557], ["Ga", 0.6667, 0.6667, 0.4557], ["Ga", 0.8333, 1.0, 0.4557], ["Ga", 0.6667, 0.1667, 0.4557], ["Ga", 0.8333, 0.5, 0.4557], ["Ga", 0.0, 0.8333, 0.4557], ["Ga", 1.0, 0.3333, 0.4557], ["N", 0.0, 0.5, 0.4413], ["N", 0.1667, 0.8333, 0.4413], ["N", 0.0, 0.0, 0.4413], ["N", 0.1667, 0.3333, 0.4413], ["N", 0.3333, 0.6667, 0.4413], ["N", 0.3333, 0.1667, 0.4413], ["N", 0.5, 0.5, 0.4413], ["N", 0.6667, 0.8333, 0.4413], ["N", 0.5, 0.0, 0.4413], ["N", 0.6667, 0.3333, 0.4413], ["N", 0.8333, 0.6667, 0.4413], ["N", 0.8333, 0.1667, 0.4413], ["Ga", 0.0, 0.5, 0.3973], ["Ga", 0.1667, 0.8333, 0.3973], ["Ga", 0.0, 0.0, 0.3973], ["Ga", 0.1667, 0.3333, 0.3973], ["Ga", 0.3333, 0.6667, 0.3973], ["Ga", 0.3333, 0.1667, 0.3973], ["Ga", 0.5, 0.5, 0.3973], ["Ga", 0.6667, 0.8333, 0.3973], ["Ga", 0.5, 0.0, 0.3973], ["Ga", 0.6667, 0.3333, 0.3973], ["Ga", 0.8333, 0.6667, 0.3973], ["Ga", 0.8333, 0.1667, 0.3973], ["N", 0.1667, 0.6667, 0.3829], ["N", 0.3333, 1.0, 0.3829], ["N", 0.1667, 0.1667, 0.3829], ["N", 0.3333, 0.5, 0.3829], ["N", 0.5, 0.8333, 0.3829], ["N", 0.5, 0.3333, 0.3829], ["N", 0.6667, 0.6667, 0.3829], ["N", 0.8333, 1.0, 0.3829], ["N", 0.6667, 0.1667, 0.3829], ["N", 0.8333, 0.5, 0.3829], ["N", 0.0, 0.8333, 0.3829], ["N", 1.0, 0.3333, 0.3829], ["H", 0.3333, 1.0, 0.3599], ["H", 0.1667, 0.1667, 0.3599], ["H", 0.3333, 0.5, 0.3599], ["H", 0.5, 0.8333, 0.3599], ["H", 0.6667, 0.6667, 0.3599], ["H", 0.6667, 0.1667, 0.3599], ["H", 0.8333, 0.5, 0.3599], ["H", 0.0, 0.8333, 0.3599], ["H", 1.0, 0.3333, 0.3599], ["Ga", 0.9992, 0.5004, 0.0023], ["Ga", 0.1676, 0.8364, 0.0043], ["Ga", 0.002, 0.9984, 0.0001], ["Ga", 0.1676, 0.3311, 0.9985], ["Ga", 0.3311, 0.669, 0.0006], ["Ga", 0.3375, 0.166, 0.9987], ["Ga", 0.4994, 0.4995, 0.9998], ["Ga", 0.6652, 0.8337, 0.0013], ["Ga", 0.5008, 0.0016, 0.0006], ["Ga", 0.6699, 0.3329, 0.9985], ["Ga", 0.8351, 0.6685, 0.0008], ["Ga", 0.8354, 0.1702, 0.9986], ["N", 0.1657, 0.6668, 0.0158], ["N", 0.3368, 0.0028, 0.0155], ["N", 0.1701, 0.1663, 0.0137], ["N", 0.332, 0.5004, 0.013], ["N", 0.4985, 0.8338, 0.0149], ["N", 0.5022, 0.3337, 0.013], ["N", 0.6648, 0.666, 0.0147], ["N", 0.8351, 0.0021, 0.013], ["N", 0.6694, 0.1667, 0.0142], ["N", 0.8313, 0.4996, 0.0146], ["N", 0.9988, 0.8344, 0.0159], ["N", 0.0026, 0.3335, 0.014], ["Ga", 0.1668, 0.6665, 0.0593], ["Ga", 0.3347, 0.0015, 0.059], ["Ga", 0.1677, 0.1667, 0.0579], ["Ga", 0.3329, 0.4997, 0.0579], ["Ga", 0.4996, 0.8334, 0.0586], ["Ga", 0.5006, 0.3332, 0.0577], ["Ga", 0.6661, 0.6662, 0.0584], ["Ga", 0.8339, 0.0008, 0.0579], ["Ga", 0.6675, 0.1669, 0.0581], ["Ga", 0.8323, 0.4997, 0.0585], ["Ga", 0.9991, 0.8336, 0.0592], ["Ga", 0.0005, 0.3328, 0.0582], ["N", 0.0, 0.5, 0.0728], ["N", 0.1667, 0.8333, 0.0728], ["N", 0.0, 0.0, 0.0728], ["N", 0.1667, 0.3333, 0.0728], ["N", 0.3333, 0.6667, 0.0728], ["N", 0.3333, 0.1667, 0.0728], ["N", 0.5, 0.5, 0.0728], ["N", 0.6667, 0.8333, 0.0728], ["N", 0.5, 0.0, 0.0728], ["N", 0.6667, 0.3333, 0.0728], ["N", 0.8333, 0.6667, 0.0728], ["N", 0.8333, 0.1667, 0.0728], ["Ga", 0.0, 0.5, 0.1168], ["Ga", 0.1667, 0.8333, 0.1168], ["Ga", 0.0, 0.0, 0.1168], ["Ga", 0.1667, 0.3333, 0.1168], ["Ga", 0.3333, 0.6667, 0.1168], ["Ga", 0.3333, 0.1667, 0.1168], ["Ga", 0.5, 0.5, 0.1168], ["Ga", 0.6667, 0.8333, 0.1168], ["Ga", 0.5, 0.0, 0.1168], ["Ga", 0.6667, 0.3333, 0.1168], ["Ga", 0.8333, 0.6667, 0.1168], ["Ga", 0.8333, 0.1667, 0.1168], ["N", 0.1667, 0.6667, 0.1312], ["N", 0.3333, 1.0, 0.1312], ["N", 0.1667, 0.1667, 0.1312], ["N", 0.3333, 0.5, 0.1312], ["N", 0.5, 0.8333, 0.1312], ["N", 0.5, 0.3333, 0.1312], ["N", 0.6667, 0.6667, 0.1312], ["N", 0.8333, 1.0, 0.1312], ["N", 0.6667, 0.1667, 0.1312], ["N", 0.8333, 0.5, 0.1312], ["N", 0.0, 0.8333, 0.1312], ["N", 1.0, 0.3333, 0.1312], ["Ga", 0.1667, 0.6667, 0.1752], ["Ga", 0.3333, 1.0, 0.1752], ["Ga", 0.1667, 0.1667, 0.1752], ["Ga", 0.3333, 0.5, 0.1752], ["Ga", 0.5, 0.8333, 0.1752], ["Ga", 0.5, 0.3333, 0.1752], ["Ga", 0.6667, 0.6667, 0.1752], ["Ga", 0.8333, 1.0, 0.1752], ["Ga", 0.6667, 0.1667, 0.1752], ["Ga", 0.8333, 0.5, 0.1752], ["Ga", 0.0, 0.8333, 0.1752], ["Ga", 1.0, 0.3333, 0.1752], ["N", 0.0, 0.5, 0.1896], ["N", 0.1667, 0.8333, 0.1896], ["N", 0.0, 0.0, 0.1896], ["N", 0.1667, 0.3333, 0.1896], ["N", 0.3333, 0.6667, 0.1896], ["N", 0.3333, 0.1667, 0.1896], ["N", 0.5, 0.5, 0.1896], ["N", 0.6667, 0.8333, 0.1896], ["N", 0.5, 0.0, 0.1896], ["N", 0.6667, 0.3333, 0.1896], ["N", 0.8333, 0.6667, 0.1896], ["N", 0.8333, 0.1667, 0.1896], ["Ga", 0.0, 0.5, 0.2336], ["Ga", 0.1667, 0.8333, 0.2336], ["Ga", 0.0, 0.0, 0.2336], ["Ga", 0.1667, 0.3333, 0.2336], ["Ga", 0.3333, 0.6667, 0.2336], ["Ga", 0.3333, 0.1667, 0.2336], ["Ga", 0.5, 0.5, 0.2336], ["Ga", 0.6667, 0.8333, 0.2336], ["Ga", 0.5, 0.0, 0.2336], ["Ga", 0.6667, 0.3333, 0.2336], ["Ga", 0.8333, 0.6667, 0.2336], ["Ga", 0.8333, 0.1667, 0.2336], ["N", 0.1667, 0.6667, 0.248], ["N", 0.3333, 1.0, 0.248], ["N", 0.1667, 0.1667, 0.248], ["N", 0.3333, 0.5, 0.248], ["N", 0.5, 0.8333, 0.248], ["N", 0.5, 0.3333, 0.248], ["N", 0.6667, 0.6667, 0.248], ["N", 0.8333, 1.0, 0.248], ["N", 0.6667, 0.1667, 0.248], ["N", 0.8333, 0.5, 0.248], ["N", 0.0, 0.8333, 0.248], ["N", 1.0, 0.3333, 0.248], ["H", 0.3333, 1.0, 0.2709], ["H", 0.1667, 0.1667, 0.2709], ["H", 0.3333, 0.5, 0.2709], ["H", 0.5, 0.8333, 0.2709], ["H", 0.6667, 0.6667, 0.2709], ["H", 0.6667, 0.1667, 0.2709], ["H", 0.8333, 0.5, 0.2709], ["H", 0.0, 0.8333, 0.2709], ["H", 1.0, 0.3333, 0.2709], ["Hf", 0.8861, 0.3622, 0.9275], ["Hf", 0.0476, 0.0689, 0.7519], ["O", 0.5696, 0.7369, 0.9081], ["Hf", 0.9959, 0.8159, 0.6955], ["O", 0.8879, 0.718, 0.833], ["O", 0.2279, 0.2615, 0.8445], ["O", 0.6343, 0.6293, 0.7305], ["O", 0.3505, 0.0462, 0.9028], ["Zn", 0.4902, 0.1618, 0.6901], ["Zn", 0.1392, 0.0538, 0.8177], ["O", 0.02, 0.7556, 0.7779], ["O", 0.7965, 0.2395, 0.7775], ["O", 0.3449, 0.5981, 0.8414], ["N", 0.5104, 0.495, 0.6747], ["O", 0.4573, 0.9708, 0.7847], ["O", 0.6645, 0.8333, 0.6727], ["Hf", 0.6771, 0.0135, 0.8663], ["O", 0.0373, 0.4347, 0.7321], ["O", 0.6887, 0.032, 0.7282], ["O", 0.5678, 0.0013, 0.9046], ["Hf", 0.5422, 0.1697, 0.9277], ["O", 0.7873, 0.4356, 0.8371], ["O", 0.2684, 0.0217, 0.8479], ["Zn", 0.3303, 0.405, 0.9317], ["Hf", 0.6701, 0.6611, 0.9374], ["O", 0.2111, 0.7402, 0.733], ["O", 0.4831, 0.3148, 0.9043], ["O", 0.1083, 0.2289, 0.785], ["O", 0.9876, 0.4751, 0.7958], ["N", 0.0307, 0.3186, 0.9018], ["Hf", 0.3245, 0.1956, 0.8759], ["O", 0.7168, 0.3142, 0.7285], ["Hf", 0.4019, 0.7707, 0.8119], ["O", 0.1727, 0.3371, 0.6725], ["Zn", 0.2253, 0.5751, 0.742], ["Hf", 0.0096, 0.6482, 0.8163], ["O", 0.2319, 0.206, 0.7323], ["N", 0.7191, 0.2919, 0.8997], ["O", 0.2945, 0.5721, 0.7826], ["O", 0.4292, 0.908, 0.8468], ["O", 0.3535, 0.5036, 0.7247], ["Hf", 0.8343, 0.723, 0.7594], ["O", 0.7863, 0.5238, 0.7791], ["O", 0.3041, 0.7395, 0.9037], ["O", 0.1681, 0.312, 0.9569], ["O", 0.9858, 0.9975, 0.8428], ["Hf", 0.8447, 0.2946, 0.8207], ["O", 0.8669, 0.198, 0.9562], ["Hf", 0.6215, 0.4487, 0.8082], ["O", 0.2216, 0.7675, 0.8011], ["Hf", 0.4535, 0.0967, 0.8192], ["O", 0.8298, 0.6874, 0.9603], ["O", 0.8504, 0.1576, 0.6715], ["O", 0.1129, 0.8233, 0.9078], ["O", 0.3507, 0.1462, 0.9569], ["Hf", 0.1616, 0.5104, 0.8787], ["O", 0.8253, 0.653, 0.6725], ["O", 0.9747, 0.1536, 0.7222], ["Hf", 0.2565, 0.8585, 0.8743], ["Hf", 0.1786, 0.003, 0.9334], ["Hf", 0.5146, 0.6353, 0.8681], ["O", 0.0013, 0.5165, 0.9607], ["O", 0.464, 0.7722, 0.7253], ["Hf", 0.8121, 0.839, 0.824], ["O", 0.3295, 0.4915, 0.894], ["O", 0.4954, 0.3365, 0.7229], ["O", 0.3575, 0.6882, 0.672], ["N", 0.4247, 0.4217, 0.7895], ["N", 0.1468, 0.1344, 0.9024], ["O", 0.9752, 0.962, 0.6728], ["O", 0.6527, 0.3321, 0.6715], ["O", 0.6847, 0.3121, 0.9576], ["O", 0.1619, 0.8455, 0.963], ["O", 0.417, 0.0288, 0.7285], ["Hf", 0.2312, 0.3934, 0.8088], ["O", 0.1306, 0.6715, 0.8541], ["Hf", 0.879, 0.4371, 0.7541], ["O", 0.678, 0.6609, 0.7913], ["O", 0.8643, 0.8728, 0.7255], ["Hf", 0.3322, 0.3298, 0.6968], ["Hf", 0.6084, 0.1198, 0.7536], ["O", 0.3182, 0.6957, 0.9589], ["Hf", 0.2287, 0.886, 0.7642], ["N", 0.2552, 0.0676, 0.7857], ["Hf", 0.3558, 0.8421, 0.7005], ["Hf", 0.3881, 0.253, 0.7637], ["Hf", 0.4944, 0.6138, 0.7646], ["Hf", 0.6631, 0.4163, 0.8769], ["O", 0.5007, 0.2754, 0.8455], ["N", 0.5514, 0.2514, 0.7854], ["O", 0.6445, 0.1413, 0.8351], ["Hf", 0.9977, 0.1541, 0.9312], ["O", 0.0711, 0.3779, 0.8415], ["O", 0.1676, 0.8264, 0.675], ["O", 0.8556, 0.1353, 0.8402], ["O", 0.334, 0.1775, 0.6716], ["O", 0.5003, 0.5058, 0.957], ["O", 0.9895, 0.4675, 0.6709], ["Hf", 0.5083, 0.6637, 0.6952], ["Hf", 0.6814, 0.4814, 0.701], ["O", 0.1062, 0.9249, 0.7331], ["O", 0.5468, 0.7901, 0.7848], ["Hf", 0.024, 0.1793, 0.8657], ["O", 0.5077, 0.0036, 0.9586], ["N", 0.6404, 0.8286, 0.8475], ["Hf", 0.4941, 0.8372, 0.9338], ["O", 0.902, 0.9179, 0.7829], ["O", 0.6421, 0.8208, 0.9597], ["O", 0.5905, 0.5318, 0.8471], ["O", 0.876, 0.6124, 0.7253], ["O", 0.0207, 0.0096, 0.9577], ["Hf", 0.804, 0.993, 0.701], ["O", 0.4849, 0.9974, 0.6714], ["Hf", 0.1429, 0.6884, 0.9369], ["O", 0.025, 0.5439, 0.905], ["O", 0.851, 0.0491, 0.895], ["O", 0.702, 0.5868, 0.9], ["Hf", 0.0067, 0.328, 0.6934]]}, "structure_after_r2scan": {"lattice_angstrom": [[9.567, 5.524, 0.0], [-9.567, 5.524, 0.0], [0.0, 0.0, 44.477]], "sites_fractional": [["Ga", 0.9999, 0.4994, 0.631], ["Ga", 0.1678, 0.834, 0.6301], ["Ga", 0.9999, 0.998, 0.6308], ["Ga", 0.1683, 0.3354, 0.6305], ["Ga", 0.3334, 0.6706, 0.6311], ["Ga", 0.3345, 0.1692, 0.6307], ["Ga", 0.5014, 0.5022, 0.6319], ["Ga", 0.6668, 0.8338, 0.6306], ["Ga", 0.5001, 0.0044, 0.6316], ["Ga", 0.6693, 0.3388, 0.6305], ["Ga", 0.8321, 0.6677, 0.6274], ["Ga", 0.8343, 0.1668, 0.6303], ["N", 0.1667, 0.667, 0.6165], ["N", 0.3331, 0.0019, 0.6164], ["N", 0.1651, 0.1669, 0.6168], ["N", 0.334, 0.5035, 0.617], ["N", 0.5014, 0.8379, 0.6169], ["N", 0.5014, 0.3362, 0.616], ["N", 0.6645, 0.6684, 0.6154], ["N", 0.8334, 0.9997, 0.6165], ["N", 0.6684, 0.1696, 0.6173], ["N", 0.8359, 0.5014, 0.6155], ["N", 0.0025, 0.8344, 0.6155], ["N", 0.0009, 0.3321, 0.616], ["Ga", 0.1666, 0.6665, 0.5726], ["Ga", 0.3334, 0.0005, 0.5726], ["Ga", 0.1664, 0.1667, 0.5728], ["Ga", 0.3337, 0.5006, 0.5729], ["Ga", 0.5003, 0.8342, 0.5729], ["Ga", 0.5003, 0.3341, 0.5726], ["Ga", 0.6655, 0.6666, 0.5721], ["Ga", 0.8333, 0.9998, 0.5726], ["Ga", 0.6667, 0.167, 0.5729], ["Ga", 0.8338, 0.4996, 0.5721], ["Ga", 0.0009, 0.8339, 0.572], ["Ga", 0.0003, 0.3331, 0.5725], ["N", 0.0, 0.5, 0.558], ["N", 0.1667, 0.8333, 0.558], ["N", 0.0, 0.0, 0.558], ["N", 0.1667, 0.3333, 0.558], ["N", 0.3333, 0.6667, 0.558], ["N", 0.3333, 0.1667, 0.558], ["N", 0.5, 0.5, 0.558], ["N", 0.6667, 0.8333, 0.558], ["N", 0.5, 0.0, 0.558], ["N", 0.6667, 0.3333, 0.558], ["N", 0.8333, 0.6667, 0.558], ["N", 0.8333, 0.1667, 0.558], ["Ga", 0.0, 0.5, 0.514], ["Ga", 0.1667, 0.8333, 0.514], ["Ga", 0.0, 0.0, 0.514], ["Ga", 0.1667, 0.3333, 0.514], ["Ga", 0.3333, 0.6667, 0.514], ["Ga", 0.3333, 0.1667, 0.514], ["Ga", 0.5, 0.5, 0.514], ["Ga", 0.6667, 0.8333, 0.514], ["Ga", 0.5, 0.0, 0.514], ["Ga", 0.6667, 0.3333, 0.514], ["Ga", 0.8333, 0.6667, 0.514], ["Ga", 0.8333, 0.1667, 0.514], ["N", 0.1667, 0.6667, 0.4997], ["N", 0.3333, 1.0, 0.4997], ["N", 0.1667, 0.1667, 0.4997], ["N", 0.3333, 0.5, 0.4997], ["N", 0.5, 0.8333, 0.4997], ["N", 0.5, 0.3333, 0.4997], ["N", 0.6667, 0.6667, 0.4997], ["N", 0.8333, 1.0, 0.4997], ["N", 0.6667, 0.1667, 0.4997], ["N", 0.8333, 0.5, 0.4997], ["N", 0.0, 0.8333, 0.4997], ["N", 1.0, 0.3333, 0.4997], ["Ga", 0.1667, 0.6667, 0.4557], ["Ga", 0.3333, 1.0, 0.4557], ["Ga", 0.1667, 0.1667, 0.4557], ["Ga", 0.3333, 0.5, 0.4557], ["Ga", 0.5, 0.8333, 0.4557], ["Ga", 0.5, 0.3333, 0.4557], ["Ga", 0.6667, 0.6667, 0.4557], ["Ga", 0.8333, 1.0, 0.4557], ["Ga", 0.6667, 0.1667, 0.4557], ["Ga", 0.8333, 0.5, 0.4557], ["Ga", 0.0, 0.8333, 0.4557], ["Ga", 1.0, 0.3333, 0.4557], ["N", 0.0, 0.5, 0.4413], ["N", 0.1667, 0.8333, 0.4413], ["N", 0.0, 0.0, 0.4413], ["N", 0.1667, 0.3333, 0.4413], ["N", 0.3333, 0.6667, 0.4413], ["N", 0.3333, 0.1667, 0.4413], ["N", 0.5, 0.5, 0.4413], ["N", 0.6667, 0.8333, 0.4413], ["N", 0.5, 0.0, 0.4413], ["N", 0.6667, 0.3333, 0.4413], ["N", 0.8333, 0.6667, 0.4413], ["N", 0.8333, 0.1667, 0.4413], ["Ga", 0.0, 0.5, 0.3973], ["Ga", 0.1667, 0.8333, 0.3973], ["Ga", 0.0, 0.0, 0.3973], ["Ga", 0.1667, 0.3333, 0.3973], ["Ga", 0.3333, 0.6667, 0.3973], ["Ga", 0.3333, 0.1667, 0.3973], ["Ga", 0.5, 0.5, 0.3973], ["Ga", 0.6667, 0.8333, 0.3973], ["Ga", 0.5, 0.0, 0.3973], ["Ga", 0.6667, 0.3333, 0.3973], ["Ga", 0.8333, 0.6667, 0.3973], ["Ga", 0.8333, 0.1667, 0.3973], ["N", 0.1667, 0.6667, 0.3829], ["N", 0.3333, 1.0, 0.3829], ["N", 0.1667, 0.1667, 0.3829], ["N", 0.3333, 0.5, 0.3829], ["N", 0.5, 0.8333, 0.3829], ["N", 0.5, 0.3333, 0.3829], ["N", 0.6667, 0.6667, 0.3829], ["N", 0.8333, 1.0, 0.3829], ["N", 0.6667, 0.1667, 0.3829], ["N", 0.8333, 0.5, 0.3829], ["N", 0.0, 0.8333, 0.3829], ["N", 1.0, 0.3333, 0.3829], ["H", 0.3333, 1.0, 0.3599], ["H", 0.1667, 0.1667, 0.3599], ["H", 0.3333, 0.5, 0.3599], ["H", 0.5, 0.8333, 0.3599], ["H", 0.6667, 0.6667, 0.3599], ["H", 0.6667, 0.1667, 0.3599], ["H", 0.8333, 0.5, 0.3599], ["H", 0.0, 0.8333, 0.3599], ["H", 1.0, 0.3333, 0.3599], ["Ga", 0.9977, 0.4986, 0.0024], ["Ga", 0.1671, 0.834, 0.0044], ["Ga", 0.002, 0.997, 0.0003], ["Ga", 0.166, 0.3288, 0.9984], ["Ga", 0.3304, 0.6668, 0.0009], ["Ga", 0.3359, 0.1638, 0.9983], ["Ga", 0.4991, 0.4989, 0.9995], ["Ga", 0.6637, 0.8322, 0.0011], ["Ga", 0.4997, 0.0002, 0.0009], ["Ga", 0.6688, 0.3304, 0.9986], ["Ga", 0.833, 0.6665, 0.9998], ["Ga", 0.8343, 0.168, 0.9986], ["N", 0.1649, 0.6647, 0.0161], ["N", 0.3356, 0.0013, 0.0157], ["N", 0.1696, 0.1647, 0.014], ["N", 0.3314, 0.4983, 0.0132], ["N", 0.4978, 0.8324, 0.0151], ["N", 0.5012, 0.3325, 0.0129], ["N", 0.6644, 0.6652, 0.0146], ["N", 0.8344, 0.0002, 0.0131], ["N", 0.669, 0.1648, 0.0146], ["N", 0.8302, 0.4988, 0.0145], ["N", 0.9972, 0.8313, 0.0156], ["N", 0.0014, 0.3317, 0.0141], ["Ga", 0.1666, 0.6661, 0.0593], ["Ga", 0.3345, 0.0014, 0.0589], ["Ga", 0.1677, 0.1667, 0.0578], ["Ga", 0.3328, 0.4994, 0.0577], ["Ga", 0.4996, 0.8335, 0.0586], ["Ga", 0.5002, 0.333, 0.0574], ["Ga", 0.6662, 0.6662, 0.0582], ["Ga", 0.8337, 0.0006, 0.0578], ["Ga", 0.6675, 0.1667, 0.0581], ["Ga", 0.8321, 0.4998, 0.0583], ["Ga", 0.9987, 0.833, 0.0589], ["Ga", 0.0004, 0.3325, 0.0581], ["N", 0.0, 0.5, 0.0728], ["N", 0.1667, 0.8333, 0.0728], ["N", 0.0, 0.0, 0.0728], ["N", 0.1667, 0.3333, 0.0728], ["N", 0.3333, 0.6667, 0.0728], ["N", 0.3333, 0.1667, 0.0728], ["N", 0.5, 0.5, 0.0728], ["N", 0.6667, 0.8333, 0.0728], ["N", 0.5, 0.0, 0.0728], ["N", 0.6667, 0.3333, 0.0728], ["N", 0.8333, 0.6667, 0.0728], ["N", 0.8333, 0.1667, 0.0728], ["Ga", 0.0, 0.5, 0.1168], ["Ga", 0.1667, 0.8333, 0.1168], ["Ga", 0.0, 0.0, 0.1168], ["Ga", 0.1667, 0.3333, 0.1168], ["Ga", 0.3333, 0.6667, 0.1168], ["Ga", 0.3333, 0.1667, 0.1168], ["Ga", 0.5, 0.5, 0.1168], ["Ga", 0.6667, 0.8333, 0.1168], ["Ga", 0.5, 0.0, 0.1168], ["Ga", 0.6667, 0.3333, 0.1168], ["Ga", 0.8333, 0.6667, 0.1168], ["Ga", 0.8333, 0.1667, 0.1168], ["N", 0.1667, 0.6667, 0.1312], ["N", 0.3333, 1.0, 0.1312], ["N", 0.1667, 0.1667, 0.1312], ["N", 0.3333, 0.5, 0.1312], ["N", 0.5, 0.8333, 0.1312], ["N", 0.5, 0.3333, 0.1312], ["N", 0.6667, 0.6667, 0.1312], ["N", 0.8333, 1.0, 0.1312], ["N", 0.6667, 0.1667, 0.1312], ["N", 0.8333, 0.5, 0.1312], ["N", 0.0, 0.8333, 0.1312], ["N", 1.0, 0.3333, 0.1312], ["Ga", 0.1667, 0.6667, 0.1752], ["Ga", 0.3333, 1.0, 0.1752], ["Ga", 0.1667, 0.1667, 0.1752], ["Ga", 0.3333, 0.5, 0.1752], ["Ga", 0.5, 0.8333, 0.1752], ["Ga", 0.5, 0.3333, 0.1752], ["Ga", 0.6667, 0.6667, 0.1752], ["Ga", 0.8333, 1.0, 0.1752], ["Ga", 0.6667, 0.1667, 0.1752], ["Ga", 0.8333, 0.5, 0.1752], ["Ga", 0.0, 0.8333, 0.1752], ["Ga", 1.0, 0.3333, 0.1752], ["N", 0.0, 0.5, 0.1896], ["N", 0.1667, 0.8333, 0.1896], ["N", 0.0, 0.0, 0.1896], ["N", 0.1667, 0.3333, 0.1896], ["N", 0.3333, 0.6667, 0.1896], ["N", 0.3333, 0.1667, 0.1896], ["N", 0.5, 0.5, 0.1896], ["N", 0.6667, 0.8333, 0.1896], ["N", 0.5, 0.0, 0.1896], ["N", 0.6667, 0.3333, 0.1896], ["N", 0.8333, 0.6667, 0.1896], ["N", 0.8333, 0.1667, 0.1896], ["Ga", 0.0, 0.5, 0.2336], ["Ga", 0.1667, 0.8333, 0.2336], ["Ga", 0.0, 0.0, 0.2336], ["Ga", 0.1667, 0.3333, 0.2336], ["Ga", 0.3333, 0.6667, 0.2336], ["Ga", 0.3333, 0.1667, 0.2336], ["Ga", 0.5, 0.5, 0.2336], ["Ga", 0.6667, 0.8333, 0.2336], ["Ga", 0.5, 0.0, 0.2336], ["Ga", 0.6667, 0.3333, 0.2336], ["Ga", 0.8333, 0.6667, 0.2336], ["Ga", 0.8333, 0.1667, 0.2336], ["N", 0.1667, 0.6667, 0.248], ["N", 0.3333, 1.0, 0.248], ["N", 0.1667, 0.1667, 0.248], ["N", 0.3333, 0.5, 0.248], ["N", 0.5, 0.8333, 0.248], ["N", 0.5, 0.3333, 0.248], ["N", 0.6667, 0.6667, 0.248], ["N", 0.8333, 1.0, 0.248], ["N", 0.6667, 0.1667, 0.248], ["N", 0.8333, 0.5, 0.248], ["N", 0.0, 0.8333, 0.248], ["N", 1.0, 0.3333, 0.248], ["H", 0.3333, 1.0, 0.2709], ["H", 0.1667, 0.1667, 0.2709], ["H", 0.3333, 0.5, 0.2709], ["H", 0.5, 0.8333, 0.2709], ["H", 0.6667, 0.6667, 0.2709], ["H", 0.6667, 0.1667, 0.2709], ["H", 0.8333, 0.5, 0.2709], ["H", 0.0, 0.8333, 0.2709], ["H", 1.0, 0.3333, 0.2709], ["Hf", 0.8855, 0.353, 0.9277], ["Hf", 0.0606, 0.0593, 0.7518], ["O", 0.5743, 0.7555, 0.9049], ["Hf", 0.9928, 0.8074, 0.6954], ["O", 0.8741, 0.6867, 0.8311], ["O", 0.2219, 0.2334, 0.8447], ["O", 0.6268, 0.6379, 0.7293], ["O", 0.3434, 0.0291, 0.9033], ["Zn", 0.5607, 0.191, 0.6962], ["Zn", 0.1345, 0.0231, 0.8176], ["O", 0.007, 0.7236, 0.7777], ["O", 0.766, 0.1667, 0.7836], ["O", 0.3355, 0.5663, 0.8418], ["N", 0.5053, 0.5156, 0.6746], ["O", 0.4354, 0.9338, 0.7883], ["O", 0.6658, 0.8367, 0.6731], ["Hf", 0.6713, 0.9714, 0.8699], ["O", 0.995, 0.4078, 0.7348], ["O", 0.735, 0.9814, 0.737], ["O", 0.5714, 0.0046, 0.9057], ["Hf", 0.5412, 0.1658, 0.9277], ["O", 0.7823, 0.4137, 0.8372], ["O", 0.2689, 0.0011, 0.8473], ["Zn", 0.3277, 0.3926, 0.9327], ["Hf", 0.6634, 0.6645, 0.9365], ["O", 0.2156, 0.7251, 0.7331], ["O", 0.4777, 0.3013, 0.9043], ["O", 0.0941, 0.2033, 0.785], ["O", 0.9524, 0.4264, 0.7959], ["N", 0.018, 0.2942, 0.9005], ["Hf", 0.3212, 0.1739, 0.8762], ["O", 0.6858, 0.2009, 0.7289], ["Hf", 0.3883, 0.738, 0.8129], ["O", 0.176, 0.3419, 0.6736], ["Zn", 0.1877, 0.5467, 0.7469], ["Hf", 0.9914, 0.6081, 0.8162], ["O", 0.2482, 0.2082, 0.7337], ["N", 0.7202, 0.2965, 0.9009], ["O", 0.2817, 0.5356, 0.7836], ["O", 0.4157, 0.873, 0.8481], ["O", 0.3496, 0.5217, 0.7255], ["Hf", 0.8306, 0.707, 0.7584], ["O", 0.7636, 0.4891, 0.7715], ["O", 0.306, 0.7402, 0.905], ["O", 0.1633, 0.3037, 0.9572], ["O", 0.9841, 0.9656, 0.844], ["Hf", 0.8322, 0.2544, 0.8246], ["O", 0.8637, 0.1875, 0.9565], ["Hf", 0.6148, 0.4256, 0.8064], ["O", 0.2029, 0.7211, 0.8008], ["Hf", 0.4633, 0.0771, 0.8222], ["O", 0.8173, 0.6772, 0.9592], ["O", 0.8492, 0.1586, 0.6726], ["O", 0.1041, 0.8064, 0.9081], ["O", 0.3461, 0.1413, 0.9569], ["Hf", 0.1534, 0.4823, 0.8776], ["O", 0.8239, 0.6653, 0.6683], ["O", 0.9999, 0.155, 0.7196], ["Hf", 0.2424, 0.8338, 0.8738], ["Hf", 0.1755, 0.9899, 0.9336], ["Hf", 0.5134, 0.6143, 0.8689], ["O", 0.9971, 0.5094, 0.9612], ["O", 0.4877, 0.8382, 0.7214], ["Hf", 0.8094, 0.8188, 0.8229], ["O", 0.3259, 0.481, 0.8956], ["O", 0.5156, 0.3399, 0.7205], ["O", 0.3518, 0.7042, 0.6727], ["N", 0.4204, 0.3854, 0.7863], ["N", 0.1427, 0.1184, 0.9026], ["O", 0.9772, 0.9608, 0.6717], ["O", 0.6733, 0.3587, 0.6718], ["O", 0.6811, 0.3032, 0.9584], ["O", 0.1612, 0.8358, 0.9634], ["O", 0.4062, 0.0209, 0.7344], ["Hf", 0.2322, 0.3585, 0.8081], ["O", 0.1166, 0.6438, 0.854], ["Hf", 0.8158, 0.3438, 0.7594], ["O", 0.6718, 0.6408, 0.7899], ["O", 0.8868, 0.8711, 0.7249], ["Hf", 0.3347, 0.3295, 0.6975], ["Hf", 0.5892, 0.0104, 0.7532], ["O", 0.3168, 0.6887, 0.9596], ["Hf", 0.2155, 0.8559, 0.7664], ["N", 0.2448, 0.0471, 0.7837], ["Hf", 0.3367, 0.8609, 0.7001], ["Hf", 0.4057, 0.2061, 0.7595], ["Hf", 0.4828, 0.5793, 0.7649], ["Hf", 0.6552, 0.406, 0.876], ["O", 0.4985, 0.2543, 0.8469], ["N", 0.5621, 0.229, 0.7883], ["O", 0.6392, 0.1139, 0.8426], ["Hf", 0.9912, 0.1387, 0.9314], ["O", 0.0587, 0.3428, 0.8412], ["O", 0.1643, 0.8269, 0.6724], ["O", 0.8423, 0.0896, 0.842], ["O", 0.3355, 0.1913, 0.6712], ["O", 0.4994, 0.5083, 0.9569], ["O", 0.9999, 0.4696, 0.671], ["Hf", 0.4964, 0.6831, 0.6975], ["Hf", 0.6766, 0.5143, 0.6967], ["O", 0.1215, 0.9109, 0.7312], ["O", 0.5231, 0.7643, 0.7805], ["Hf", 0.0189, 0.1495, 0.866], ["O", 0.5014, 0.9983, 0.9594], ["N", 0.629, 0.7972, 0.8444], ["Hf", 0.4886, 0.8368, 0.9337], ["O", 0.9051, 0.8984, 0.7823], ["O", 0.6362, 0.8167, 0.9596], ["O", 0.5746, 0.5055, 0.8445], ["O", 0.8665, 0.6238, 0.7203], ["O", 0.0196, 0.9999, 0.9584], ["Hf", 0.8282, 0.989, 0.6999], ["O", 0.4835, 0.0179, 0.6728], ["Hf", 0.1424, 0.678, 0.9371], ["O", 0.0332, 0.5288, 0.9057], ["O", 0.8474, 0.0173, 0.8973], ["O", 0.6643, 0.5782, 0.8971], ["Hf", 0.0038, 0.3254, 0.6949]]}, "definitions": "The barrier for holes is the channel's valence edge less the insulator's, and that for electrons is the insulator's conduction edge less the channel's. By our own rule, the glass's valence edge passes over one filled level for every 20 anions, which in oxides usually puts it 0.2 to 0.7 eV under the highest, and with nitrogen can put it further. Its conduction edge passes over up to as many empty levels that are spread over fewer than ten atoms.", "run_times": ["r²SCAN and HSE06 on the channel's crystal (4 atoms): 11 s on 16 vCPUs (Intel Xeon).", "melt, quench and vibrations of the glass with PET-MAD, 6 runs (104 atoms): 1,838 to 2,711 s each on 4 vCPUs (AMD EPYC).", "r²SCAN relaxation of the glass in the DFT code, 6 runs (104 atoms): 226 to 675 s each on 16 vCPUs (AMD EPYC, Intel Xeon).", "levels of the glass in the DFT code, once with HSE06 and twice with dielectric-dependent PBE0, 6 runs (104 atoms): 447 to 1,180 s each on 16 vCPUs (AMD EPYC, Intel Xeon).", "melt and quench of the insulator on the channel with PET-MAD, 10 runs (286 atoms): 739 to 1,872 s each on 16 vCPUs (AMD EPYC, Intel Xeon).", "r²SCAN relaxation of the stack in the DFT code, 10 runs (376 atoms): 419 to 1,129 s each on 16 vCPUs (AMD EPYC, Intel Xeon)."]}